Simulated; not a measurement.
{"material": "P6₃/mmc CrSb(10-10) on I4/mmm WSi₂(101)", "family": "joints between two conductors", "design": {"substrate": "WSi2", "film": "CrSb", "fit": 1}, "method": "One abrupt interface between two stoichiometric slabs in vacuum, at 0 K, with the film strained to the substrate. Indices are on the axes of each space group's standard setting. Each crystal was relaxed beforehand in r²SCAN+rVV10 in VASP. The learned potential PET-MAD ranked its faces and endings, and with D3 chose the arrangement, and but for magnetic metals and some other magnets set the film's thinning and inner displacements and each slab's far face, which DFT holds as they are. r²SCAN+rVV10 in our DFT code (PAW, 480 eV, dipole correction) relaxed up to 6 Å on each side of the interface, and the same atoms of each slab alone, for up to three pairs of endings. The values are those of the pair with the highest work of separation less the cost of its two cuts, which is the potential's less what the bare slabs gain in DFT.", "check_against_measurements": {"summary": "The works were compared with published values for 30 pairs. The 6 pairs of solid elements, whose values rest on estimated surface energies, were 0.27 J/m² off (root mean square), but the 24 of a metal on a carbide, nitride or boride, mostly measured as liquid drops and then raised by 28% (the median by which the solid metals' calculated surface energies exceed their liquids' measured surface tensions), were 1.3 J/m² too high on average, and their differences hardly beat predicting none (1.15 against 1.26 J/m²). The work functions of 41 faces, nearly all of elements, were 0.31 eV off, and 0.11 eV too low on average. Works between other compounds, and the distance, are unchecked. About a fifth of the library was added after this comparison: most of its magnets, ordered alloys and semimetals, every crystal of over 24 atoms, and those with Pr, Nd or a noble gas.", "properties": {"work of separation": {"bar": "missed, with an error in a change of 1.18 J/m², against a bar of 0.45 and 1.44 for predicting no change", "least_change_taken_as_resolved": "1.45 J/m²"}, "contact potential": {"bar": "missed, with an error in a change of 0.41 eV, against a bar of 0.30 and 0.82 for predicting no change", "least_change_taken_as_resolved": "0.45 eV"}}}, "warnings": ["r²SCAN often makes a magnetic metal's moments too large, as it may CrSb's.", "Nothing tests how far the two crystals would react in time, or whether this interface could be grown. Other faces, endings or oxygen contents can give very different values."], "substrate": {"formula": "WSi2", "space_group": "I4/mmm", "lattice_lengths_A": [3.204, 3.204, 7.795], "face": "(101)", "cells_in_the_ending": 1, "outer_planes_before_relaxing": "Si, W at 1.0 Å, Si at 2.0 Å, Si at 3.0 Å", "on_the_relaxed_bare_face": "each element's outermost atom lies at a depth of 0.0 Å for Si and 1.0 Å for W", "bare_work_function_eV": 5.18}, "film": {"formula": "CrSb", "space_group": "P6_3/mmc", "lattice_lengths_A": [4.161, 4.161, 5.501], "face": "(10-10)", "cells_in_the_ending": 1, "outer_planes_before_relaxing": "Sb, Cr₂ at 1.2 Å, Sb at 2.4 Å", "on_the_relaxed_bare_face": "each element's outermost atom lies at a depth of 0.0 Å for Sb and 1.1 Å for Cr", "space_group_note": "The group is that without the spins. The cell was relaxed in a magnetic order of lower symmetry.", "note": "The lattice lengths are the unstrained crystal's, and the bare levels the strained film's.", "bare_work_function_eV": 4.97}, "fit": "4 cells of CrSb(10-10) on 7 of WSi₂(101), with [1-210] along [10-1], in 94.5 Å² and 148 atoms; the film is strained by +1.9% and +1.3% in the plane and −1.8% along its normal", "values": {"work_of_separation_J_per_m2": 2.04, "shortest_distance_across_A": 2.56, "contact_potential_eV": -0.21}, "standard_errors": {}, "definitions": {"work_of_separation_J_per_m2": "The energy to part the interface into two relaxed slabs, with the film still strained.", "shortest_distance_across_A": "The shortest distance between an atom of the substrate and one of the film.", "contact_potential_eV": "The film's work function less the substrate's, on the bare faces that join."}, "search": ["the learned potential PET-MAD, with D3's dispersion, relaxed 32 placings, and has a work of separation of 2.50 J/m² for this one", "WSi₂ ends, before relaxing and in one cell of its face, in Si, W at 1.0 Å, Si at 2.0 Å, Si at 3.0 Å", "CrSb ends, before relaxing and in one cell of its face, in Sb, Cr₂ at 1.2 Å, Sb at 2.4 Å", "the potential has no spin, and was given V in place of Cr", "in the search, magnetic CrSb kept its bulk's structure throughout"], "other_endings": [], "bonding": "shortest distance across 2.56 Å (Cr–Si, the film's atom first); contacts within 1.17 times their covalent radii and 0.7 Å of both atoms' shortest: Cr–Si 9.5 per nm² at 2.56–2.92 Å, Sb–Si 5.3 per nm² at 2.61–2.90 Å, Sb–W 5.3 per nm² at 2.76–2.92 Å", "magnetism": ["bulk CrSb is antiferromagnetic, with 3.4 µB on Cr, which came lowest from 6 collinear starts in VASP's r²SCAN before it was relaxed, by 107 meV for each magnetic atom; longer and non-collinear orders weren't tried, and the real crystal's may differ", "in our DFT code's spheres, which differ from VASP's, its magnetic atoms nearest the interface have 3.0 to 3.2 µB on Cr, against 3.4 µB on Cr at the bare face; inside the slab they have 3.2 µB on Cr", "CrSb's cells are counted as magnetic ones, and its slab's moments needn't cancel", "with spins started as in the bulk, the joined cell has 0.1 µB, and its parts 0.0"], "moments_of_the_structures_atoms_bohr_magnetons": [-0.0, -0.0, -0.0, 0.0, -0.0, 0.0, 0.0, -0.0, 0.0, 0.0, 0.05, 0.01, -0.0, -0.0, 0.0, 0.0, -0.0, -0.0, 0.0, -0.01, -0.0, -0.0, -0.02, 0.03, -0.0, -0.0, 0.0, -0.0, -0.0, -0.0, -0.0, 0.0, -0.0, -0.0, -0.03, -0.0, 0.0, 0.0, -0.0, -0.0, 0.0, 0.0, -0.0, 0.01, 0.0, 0.0, 0.01, -0.02, 0.0, 0.0, -0.0, -0.0, 0.0, 0.0, -0.0, 0.0, -0.0, 0.01, 0.04, -0.01, 0.0, 0.0, 0.0, 0.0, 0.0, -0.0, 0.0, 0.0, -0.0, -0.01, 0.02, 0.07, 0.0, -0.0, 0.0, -0.0, -0.0, 0.0, 0.0, -0.0, 0.0, 0.0, -0.06, -0.07, 0.0, 3.45, -3.46, 0.0, -0.0, 3.24, -3.23, -0.0, -0.0, 3.23, -3.18, -0.0, 0.02, 3.24, -3.1, 0.0, 0.0, 3.46, -3.45, -0.0, 0.0, 3.24, -3.24, 0.0, 0.0, 3.21, -3.25, -0.0, 0.0, 3.06, -3.17, -0.0, -0.0, 3.45, -3.46, -0.0, -0.0, 3.24, -3.24, 0.0, -0.0, 3.25, -3.2, 0.02, 0.0, 3.18, -3.04, -0.0, -0.0, 3.46, -3.45, 0.0, 0.0, 3.24, -3.24, -0.0, 0.0, 3.18, -3.23, -0.02, -0.02, 3.1, -3.22, 0.01], "structure": {"cell_A": [[0.0, 8.428, 0.0], [-11.213, 4.214, 0.0], [0.0, 0.0, 38.4]], "symbols": "Si W Si Si W Si Si W Si Si W Si Si W Si Si W Si Si W Si Si W Si Si W Si Si W Si Si W Si Si W Si Si W Si Si W Si Si W Si Si W Si Si W Si Si W Si Si W Si Si W Si Si W Si Si W Si Si W Si Si W Si Si W Si Si W Si Si W Si Si W Si Sb Cr Cr Sb Sb Cr Cr Sb Sb Cr Cr Sb Sb Cr Cr Sb Sb Cr Cr Sb Sb Cr Cr Sb Sb Cr Cr Sb Sb Cr Cr Sb Sb Cr Cr Sb Sb Cr Cr Sb Sb Cr Cr Sb Sb Cr Cr Sb Sb Cr Cr Sb Sb Cr Cr Sb Sb Cr Cr Sb Sb Cr Cr Sb", "substrate_atoms": 84, "positions_from_the_learned_potential_A": [[-8.01, 3.05, 6.66], [-8.01, 9.04, 7.61], [-6.4, 10.83, 8.5], [-8.01, 4.21, 9.49], [-8.01, 10.22, 10.52], [-6.41, 3.59, 11.48], [-6.4, 9.62, 12.47], [-8.01, 11.42, 13.44], [-7.99, 9.01, 14.43], [-6.45, 10.81, 15.44], [-9.59, 8.43, 16.31], [-7.93, 10.15, 17.57], [-6.4, 7.27, 6.66], [-6.4, 4.83, 7.61], [-4.8, 6.61, 8.5], [-6.41, 8.42, 9.49], [-6.41, 6.01, 10.52], [-4.8, 7.8, 11.48], [-4.8, 5.41, 12.47], [-6.41, 7.21, 13.46], [-6.44, 4.79, 14.43], [-4.81, 6.58, 15.48], [-8.02, 4.17, 16.34], [-6.5, 5.89, 17.42], [-4.8, 3.05, 6.66], [-4.8, 9.04, 7.61], [-3.2, 2.4, 8.5], [-4.8, 4.21, 9.49], [-4.81, 10.22, 10.52], [-3.2, 3.59, 11.48], [-3.21, 9.62, 12.47], [-4.81, 2.98, 13.44], [-4.81, 9.0, 14.47], [-3.16, 2.39, 15.44], [-6.39, 8.4, 16.39], [-4.8, 10.15, 17.2], [-3.2, 7.27, 6.66], [-3.2, 4.83, 7.61], [-1.6, 6.61, 8.5], [-3.2, 8.42, 9.49], [-3.2, 6.01, 10.52], [-1.6, 7.8, 11.48], [-1.6, 5.41, 12.47], [-3.21, 7.21, 13.46], [-3.17, 4.79, 14.43], [-1.63, 6.62, 15.44], [-4.8, 4.19, 16.22], [-3.11, 5.89, 17.43], [-1.6, 3.05, 6.66], [-1.6, 0.61, 7.61], [-11.21, 6.61, 8.5], [-1.6, 4.21, 9.49], [-1.6, 1.79, 10.52], [-11.21, 7.8, 11.48], [-11.21, 5.41, 12.47], [-1.6, 2.99, 13.44], [-1.62, 9.01, 14.43], [-0.01, 2.38, 15.48], [-3.23, 8.39, 16.39], [-1.7, 1.71, 17.57], [-11.21, 11.48, 6.66], [-11.21, 9.04, 7.61], [-9.61, 10.83, 8.5], [-11.21, 12.64, 9.49], [-11.21, 10.22, 10.52], [-9.61, 12.02, 11.48], [-9.61, 9.62, 12.47], [-0.0, 7.21, 13.45], [-0.0, 4.79, 14.46], [-9.6, 10.81, 15.48], [-1.59, 4.17, 16.35], [-0.12, 5.93, 17.29], [-9.61, 7.27, 6.66], [-9.61, 4.83, 7.61], [-8.01, 6.61, 8.5], [-9.61, 8.42, 9.49], [-9.61, 6.01, 10.52], [-8.01, 7.8, 11.48], [-8.01, 5.41, 12.47], [-9.61, 7.21, 13.45], [-9.61, 4.79, 14.45], [-7.99, 6.62, 15.44], [-0.02, 8.43, 16.3], [-9.49, 5.93, 17.3], [-7.64, 5.75, 31.74], [-9.04, 3.65, 30.56], [-6.24, 3.65, 30.56], [-4.84, 9.97, 29.38], [-7.64, 3.65, 28.2], [-9.04, 9.97, 27.02], [-6.24, 9.97, 27.02], [-4.84, 3.65, 25.84], [-7.64, 5.75, 24.66], [-9.04, 3.65, 23.48], [-6.24, 3.65, 23.48], [-4.84, 9.97, 22.3], [-7.64, 3.65, 21.12], [-9.04, 5.75, 19.94], [-6.24, 5.75, 19.94], [-4.84, 3.65, 18.76], [-7.64, 9.97, 31.74], [-9.04, 7.86, 30.56], [-6.24, 7.86, 30.56], [-4.84, 5.75, 29.38], [-7.64, 7.86, 28.2], [-9.04, 5.75, 27.02], [-6.24, 5.75, 27.02], [-4.84, 7.86, 25.84], [-7.64, 9.97, 24.66], [-9.04, 7.86, 23.48], [-6.24, 7.86, 23.48], [-4.84, 5.75, 22.3], [-7.64, 7.86, 21.12], [-9.04, 9.97, 19.94], [-6.24, 9.97, 19.94], [-4.84, 7.86, 18.76], [-2.04, 1.54, 31.74], [-3.44, 7.86, 30.56], [-0.64, 7.86, 30.56], [-10.45, 9.97, 29.38], [-2.04, 7.86, 28.2], [-3.44, 5.75, 27.02], [-0.64, 5.75, 27.02], [-10.45, 12.07, 25.84], [-2.04, 1.54, 24.66], [-3.44, 7.86, 23.48], [-0.64, 7.86, 23.48], [-10.45, 9.97, 22.3], [-2.04, 7.86, 21.12], [-3.44, 1.54, 19.94], [-0.64, 1.54, 19.94], [-10.45, 12.07, 18.76], [-2.04, 5.75, 31.74], [-3.44, 3.65, 30.56], [-0.64, 3.65, 30.56], [-10.45, 5.75, 29.38], [-2.04, 3.65, 28.2], [-3.44, 1.54, 27.02], [-0.64, 1.54, 27.02], [-10.45, 7.86, 25.84], [-2.04, 5.75, 24.66], [-3.44, 3.65, 23.48], [-0.64, 3.65, 23.48], [-10.45, 5.75, 22.3], [-2.04, 3.65, 21.12], [-3.44, 5.75, 19.94], [-0.64, 5.75, 19.94], [-10.45, 7.86, 18.76]], "relaxed_positions_A": [[-8.01, 3.05, 6.66], [-8.01, 9.04, 7.61], [-6.4, 10.83, 8.5], [-8.01, 4.21, 9.49], [-8.01, 10.22, 10.52], [-6.41, 3.59, 11.48], [-6.4, 9.62, 12.48], [-8.0, 11.42, 13.45], [-8.0, 9.01, 14.46], [-6.45, 10.82, 15.46], [-9.61, 8.39, 16.35], [-8.0, 10.12, 17.45], [-6.4, 7.27, 6.66], [-6.4, 4.83, 7.61], [-4.8, 6.61, 8.5], [-6.41, 8.42, 9.49], [-6.41, 6.01, 10.52], [-4.8, 7.8, 11.48], [-4.81, 5.41, 12.48], [-6.41, 7.21, 13.46], [-6.42, 4.8, 14.46], [-4.81, 6.58, 15.49], [-8.03, 4.16, 16.35], [-6.49, 5.85, 17.39], [-4.8, 3.05, 6.66], [-4.8, 9.04, 7.61], [-3.2, 2.4, 8.5], [-4.8, 4.21, 9.49], [-4.81, 10.22, 10.52], [-3.2, 3.59, 11.48], [-3.21, 9.62, 12.48], [-4.8, 2.99, 13.46], [-4.81, 9.0, 14.5], [-3.16, 2.39, 15.46], [-6.39, 8.39, 16.43], [-4.8, 10.19, 17.18], [-3.2, 7.27, 6.66], [-3.2, 4.83, 7.61], [-1.6, 6.61, 8.5], [-3.2, 8.42, 9.49], [-3.2, 6.01, 10.52], [-1.6, 7.8, 11.48], [-1.6, 5.41, 12.48], [-3.2, 7.21, 13.47], [-3.19, 4.8, 14.46], [-1.63, 6.61, 15.47], [-4.8, 4.18, 16.31], [-3.12, 5.86, 17.39], [-1.6, 3.05, 6.66], [-1.6, 0.61, 7.61], [-11.21, 6.61, 8.5], [-1.6, 4.21, 9.49], [-1.6, 1.79, 10.52], [-11.21, 7.8, 11.48], [-11.21, 5.41, 12.48], [-1.61, 2.99, 13.45], [-1.61, 9.01, 14.46], [-0.01, 2.37, 15.47], [-3.22, 8.39, 16.43], [-1.62, 1.69, 17.45], [-11.21, 11.48, 6.66], [-11.21, 9.04, 7.61], [-9.61, 10.83, 8.5], [-11.21, 12.64, 9.49], [-11.21, 10.22, 10.52], [-9.61, 12.02, 11.48], [-9.61, 9.62, 12.48], [-0.0, 7.21, 13.45], [-0.0, 4.79, 14.47], [-9.6, 10.8, 15.47], [-1.58, 4.16, 16.35], [-0.06, 5.91, 17.24], [-9.61, 7.27, 6.66], [-9.61, 4.83, 7.61], [-8.01, 6.61, 8.5], [-9.61, 8.42, 9.49], [-9.61, 6.01, 10.52], [-8.01, 7.8, 11.48], [-8.01, 5.41, 12.48], [-9.61, 7.21, 13.45], [-9.61, 4.79, 14.47], [-7.99, 6.61, 15.47], [-0.0, 8.39, 16.34], [-9.55, 5.91, 17.25], [-7.65, 5.68, 31.66], [-9.05, 3.57, 30.48], [-6.25, 3.57, 30.48], [-4.85, 9.89, 29.3], [-7.65, 3.57, 28.12], [-9.05, 9.89, 26.94], [-6.25, 9.89, 26.94], [-4.85, 3.57, 25.76], [-7.65, 5.68, 24.58], [-9.05, 3.56, 23.4], [-6.25, 3.55, 23.4], [-4.85, 9.88, 22.13], [-7.62, 3.57, 21.04], [-8.92, 5.65, 19.81], [-6.26, 5.72, 19.94], [-4.85, 3.62, 19.02], [-7.65, 9.89, 31.66], [-9.05, 7.79, 30.48], [-6.25, 7.79, 30.48], [-4.85, 5.68, 29.3], [-7.65, 7.79, 28.12], [-9.05, 5.68, 26.94], [-6.25, 5.68, 26.94], [-4.85, 7.79, 25.76], [-7.65, 9.89, 24.58], [-9.05, 7.79, 23.39], [-6.26, 7.81, 23.39], [-4.85, 5.68, 22.32], [-7.67, 7.83, 20.99], [-9.02, 9.95, 19.84], [-6.38, 9.89, 19.67], [-4.84, 7.79, 18.79], [-2.05, 1.47, 31.66], [-3.45, 7.79, 30.48], [-0.64, 7.79, 30.48], [-10.46, 9.89, 29.3], [-2.05, 7.79, 28.12], [-3.45, 5.68, 26.94], [-0.64, 5.68, 26.94], [-10.46, 12.0, 25.76], [-2.05, 1.47, 24.58], [-3.44, 7.8, 23.39], [-0.65, 7.79, 23.39], [-10.49, 9.89, 22.21], [-2.02, 7.82, 21.0], [-3.3, 1.46, 19.67], [-0.67, 1.53, 19.86], [-10.51, 12.03, 18.95], [-2.05, 5.68, 31.66], [-3.45, 3.57, 30.48], [-0.64, 3.57, 30.48], [-10.46, 5.68, 29.3], [-2.05, 3.57, 28.12], [-3.45, 1.47, 26.94], [-0.64, 1.47, 26.94], [-10.46, 7.79, 25.76], [-2.05, 5.68, 24.58], [-3.45, 3.55, 23.4], [-0.65, 3.57, 23.4], [-10.43, 5.68, 22.23], [-2.08, 3.57, 21.04], [-3.44, 5.72, 19.94], [-0.79, 5.65, 19.77], [-10.4, 7.81, 18.94]], "largest_force_eV_per_A": 0.057}, "run_times": ["structure search with the learned potential PET-MAD and D3 (148 atoms): 207 s on 16 vCPUs (AMD EPYC).", "r²SCAN+rVV10 relaxation of a slab in our DFT code, 3 runs (64 to 148 atoms): 83 to 2,722 s each on 16 vCPUs (Intel Xeon).", "r²SCAN+rVV10 single point of a slab in our DFT code (148 atoms): 613 s on 60 vCPUs (Intel Xeon).", "r²SCAN+rVV10 single point of a slab in our DFT code, 2 runs (64 to 84 atoms): 77 to 118 s each on 16 vCPUs (AMD EPYC, Intel Xeon)."]}